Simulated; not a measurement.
{"formula": "SrTm2O4", "space_group": "Pnma", "property": "phonon spectrum", "method": {"name": "harmonic phonons by finite displacements in r²SCAN", "program": "Our DFT code for the forces and phonopy 4.13 for the interpolation, with our own scripts for the force constants and sums", "known_error": "In our tests of r²SCAN on insulators without moments, the highest optical frequency at Γ, without any longitudinal shift, was typically 1.3% from the measured one (91 crystals) and the entropy at 298 K 1.2% (62), with nine in ten within about 6 and 4%, but one soft polar mode was 30% too low."}, "notes": ["The force constants are from frozen waves at 8 distinct wavevectors, on a superlattice that is at least 6 Å across.", "The LO–TO splitting is from Born charges and ε∞ found by perturbation theory in our DFT code with r²SCAN.", "The optical frequencies at Γ are without the shift of the longitudinal modes.", "On a superlattice under 10 Å across the displacements may be off by 5% or more, since it has few of the long waves on which they rest.", "The sums over the modes are given whether or not the crystal survives to each temperature, and leave out anharmonicity and thermal expansion.", "The sums also lack the part of the 4f electrons that are held in the core.", "An instability between the calculated wavevectors could be missed, as could a weak one to a uniform strain.", "The Debye temperature is that of a Debye spectrum with the same mean frequency, and can lie far from the usual one, which rests on the sound waves.", "The dispersion's lines are in the reciprocal axes of the conventional cell, and run from Γ up to the wave that doubles the primitive cell. A point with * is interpolated, which is least sure for the lowest branches, and can make a real mode imaginary. At ζ = 0 the longitudinal modes have their shift for that direction. On a superlattice under 10 Å across, a low mode with * can be off by half or more, as one was in our test of HfVGe.", "Wavevectors q are in the reciprocal axes of the conventional cell.", "Our tests of these vibrations against measurement had no crystal with a partly filled 4f shell in the core.", "The remaining notes are on the crystal's structure and ground state.", "Tm is calculated as trivalent, with its 4f electrons held in the core, so their moment and levels are left out. Its PAW file is pslibrary's, regenerated with an added f projector that was set by agreement with VASP.", "Tm's empty 4f level may really lie below the conduction band, and narrow the gap.", "The gap in r²SCAN is usually too narrow, unless a real 4f level lies inside it."], "values": {"has_imaginary_modes": false, "highest_frequency_cm-1": 631, "optical_frequencies_at_gamma_cm-1": [60, 67, 69, 73, 76, 78, 80, 84, 87, 90, 93, 94, 97, 100, 101, 105, 110, 112, 114, 128, 129, 137, 148, 156, 158, 170, 170, 172, 188, 189, 195, 197, 201, 215, 222, 237, 248, 269, 280, 281, 284, 290, 298, 298, 301, 304, 304, 313, 337, 338, 342, 350, 357, 359, 363, 364, 385, 386, 387, 394, 402, 418, 428, 428, 430, 430, 433, 452, 453, 454, 486, 488, 496, 502, 556, 562, 570, 607, 612, 619, 626], "highest_longitudinal_frequency_at_gamma_cm-1": 631, "frequencies_at_zone_boundary_cm-1": {"q = (0, 0, 1/2)": [40, 40, 41, 41, 73, 73, 74, 74, 85, 85, 86, 86, 91, 91, 94, 94, 95, 95, 96, 96, 107, 107, 134, 134, 143, 143, 159, 159, 171, 171, 180, 180, 194, 194, 200, 200, 217, 217, 250, 250, 277, 277, 288, 288, 291, 291, 301, 301, 311, 311, 340, 340, 340, 340, 358, 358, 360, 360, 386, 386, 386, 386, 403, 403, 428, 428, 430, 430, 444, 444, 452, 452, 487, 487, 499, 499, 555, 555, 569, 569, 613, 613, 629, 629], "q = (1/2, 0, 0)": [45, 45, 46, 46, 69, 69, 76, 76, 81, 81, 86, 86, 88, 88, 94, 94, 98, 98, 106, 106, 110, 110, 130, 130, 142, 142, 154, 154, 168, 168, 183, 183, 191, 191, 205, 205, 218, 218, 239, 239, 273, 273, 290, 290, 292, 292, 299, 299, 318, 318, 334, 334, 356, 356, 359, 359, 364, 364, 386, 386, 396, 396, 410, 410, 417, 417, 428, 428, 430, 430, 451, 451, 486, 486, 499, 499, 559, 559, 572, 572, 610, 610, 622, 622], "q = (1/2, 0, 1/2)": [56, 56, 59, 59, 59, 59, 64, 64, 87, 87, 88, 88, 93, 93, 100, 100, 101, 101, 105, 105, 108, 108, 123, 123, 136, 136, 142, 142, 175, 175, 185, 185, 191, 191, 204, 204, 225, 225, 239, 239, 279, 279, 282, 282, 293, 293, 304, 304, 320, 320, 334, 334, 352, 352, 356, 356, 359, 359, 386, 386, 401, 401, 407, 407, 425, 425, 428, 428, 430, 430, 448, 448, 486, 486, 500, 500, 559, 559, 569, 569, 615, 615, 622, 622], "q = (0, 1/2, 0)": [89, 89, 95, 95, 99, 99, 100, 100, 116, 116, 119, 119, 125, 125, 132, 132, 138, 138, 141, 141, 155, 155, 160, 160, 176, 176, 192, 192, 194, 194, 210, 210, 213, 213, 220, 220, 222, 222, 234, 234, 274, 274, 284, 284, 315, 315, 316, 316, 344, 344, 348, 348, 356, 356, 376, 376, 378, 378, 398, 398, 402, 402, 411, 411, 420, 420, 426, 426, 445, 445, 453, 453, 463, 463, 471, 471, 544, 544, 550, 550, 560, 560, 563, 563], "q = (0, 1/2, 1/2)": [91, 91, 93, 93, 98, 98, 99, 99, 122, 122, 123, 123, 124, 124, 127, 127, 136, 136, 143, 143, 154, 154, 158, 158, 177, 177, 190, 190, 200, 200, 203, 203, 216, 216, 216, 216, 223, 223, 234, 234, 274, 274, 283, 283, 315, 315, 317, 317, 342, 342, 348, 348, 363, 363, 371, 371, 383, 383, 396, 396, 403, 403, 413, 413, 425, 425, 431, 431, 434, 434, 450, 450, 465, 465, 468, 468, 545, 545, 552, 552, 557, 557, 565, 565], "q = (1/2, 1/2, 0)": [92, 92, 92, 92, 100, 100, 100, 100, 115, 115, 115, 115, 130, 130, 130, 130, 142, 142, 142, 142, 158, 158, 158, 158, 181, 181, 181, 181, 200, 200, 200, 200, 220, 220, 220, 220, 228, 228, 228, 228, 278, 278, 278, 278, 323, 323, 323, 323, 344, 344, 344, 344, 356, 356, 356, 356, 393, 393, 393, 393, 414, 414, 414, 414, 419, 419, 419, 419, 450, 450, 450, 450, 464, 464, 464, 464, 547, 547, 547, 547, 562, 562, 562, 562], "q = (1/2, 1/2, 1/2)": [93, 93, 93, 93, 96, 96, 96, 96, 121, 121, 121, 121, 131, 131, 131, 131, 138, 138, 138, 138, 156, 156, 156, 156, 184, 184, 184, 184, 199, 199, 199, 199, 220, 220, 220, 220, 228, 228, 228, 228, 278, 278, 278, 278, 322, 322, 322, 322, 348, 348, 348, 348, 354, 354, 354, 354, 392, 392, 392, 392, 410, 410, 410, 410, 426, 426, 426, 426, 449, 449, 449, 449, 461, 461, 461, 461, 548, 548, 548, 548, 562, 562, 562, 562]}, "dispersion_cm-1": {"(ζ, 0, 0)": {"ζ = 0": [0, 0, 0, 60, 67, 72, 73, 76, 78, 80, 84, 87, 91, 93, 95, 97, 100, 101, 105, 110, 112, 114, 128, 129, 138, 148, 156, 170, 170, 172, 176, 188, 189, 195, 197, 201, 215, 223, 245, 248, 269, 280, 283, 283, 290, 299, 301, 303, 304, 313, 337, 338, 342, 350, 357, 359, 362, 364, 385, 386, 387, 394, 402, 418, 424, 428, 428, 430, 430, 433, 452, 453, 484, 488, 496, 502, 555, 562, 570, 573, 609, 612, 619, 626], "ζ = 1/4*": [24, 24, 41, 58, 64, 68, 73, 74, 77, 82, 86, 89, 91, 91, 95, 96, 101, 102, 103, 109, 113, 115, 120, 127, 144, 147, 154, 161, 168, 169, 182, 188, 189, 190, 202, 203, 212, 228, 232, 249, 270, 278, 286, 288, 289, 294, 301, 304, 311, 316, 335, 339, 346, 351, 358, 359, 361, 365, 385, 387, 393, 397, 400, 417, 418, 428, 428, 430, 430, 430, 450, 453, 484, 487, 497, 501, 556, 561, 571, 573, 609, 611, 620, 625], "ζ = 1/2": [45, 45, 46, 46, 69, 69, 76, 76, 81, 81, 86, 86, 88, 88, 94, 94, 98, 98, 106, 106, 110, 110, 130, 130, 142, 142, 154, 154, 168, 168, 183, 183, 191, 191, 205, 205, 218, 218, 239, 239, 273, 273, 290, 290, 292, 292, 299, 299, 318, 318, 334, 334, 356, 356, 359, 359, 364, 364, 386, 386, 396, 396, 410, 410, 417, 417, 428, 428, 430, 430, 451, 451, 486, 486, 499, 499, 559, 559, 572, 572, 610, 610, 622, 622]}, "(0, ζ, 0)": {"ζ = 0": [0, 0, 0, 60, 67, 69, 73, 76, 78, 80, 84, 87, 90, 93, 95, 97, 100, 102, 105, 110, 112, 114, 128, 129, 137, 148, 156, 158, 170, 170, 172, 188, 189, 195, 197, 201, 215, 223, 237, 248, 280, 281, 283, 290, 298, 299, 301, 303, 304, 313, 337, 338, 342, 350, 357, 359, 363, 364, 385, 386, 387, 394, 402, 418, 419, 428, 428, 430, 433, 452, 453, 454, 486, 488, 496, 502, 556, 562, 570, 573, 607, 612, 619, 626], "ζ = 1/4*": [66, 66, 80, 83, 90, 91, 93, 98, 104, 108, 115, 117, 121, 122, 127, 135, 136, 140, 142, 143, 152, 153, 157, 158, 159, 163, 164, 169, 172, 173, 174, 179, 185, 194, 196, 200, 209, 212, 235, 237, 280, 287, 291, 297, 300, 300, 330, 332, 349, 352, 354, 357, 364, 367, 369, 371, 374, 378, 381, 382, 391, 398, 407, 410, 419, 429, 435, 436, 437, 443, 457, 459, 460, 472, 480, 483, 533, 546, 546, 560, 575, 577, 579, 579], "ζ = 1/2": [89, 89, 95, 95, 99, 99, 100, 100, 116, 116, 119, 119, 125, 125, 132, 132, 138, 138, 141, 141, 155, 155, 160, 160, 176, 176, 192, 192, 194, 194, 210, 210, 213, 213, 220, 220, 222, 222, 234, 234, 274, 274, 284, 284, 315, 315, 316, 316, 344, 344, 348, 348, 356, 356, 376, 376, 378, 378, 398, 398, 402, 402, 411, 411, 420, 420, 426, 426, 445, 445, 453, 453, 463, 463, 471, 471, 544, 544, 550, 550, 560, 560, 563, 563]}, "(0, 0, ζ)": {"ζ = 0": [0, 0, 0, 60, 67, 69, 73, 77, 78, 80, 84, 87, 90, 93, 95, 97, 100, 101, 105, 110, 112, 114, 128, 131, 137, 148, 156, 158, 170, 172, 177, 188, 189, 195, 197, 201, 215, 223, 237, 248, 269, 280, 281, 290, 298, 299, 300, 303, 304, 313, 337, 338, 342, 350, 357, 359, 363, 364, 384, 385, 387, 391, 394, 402, 428, 428, 430, 430, 433, 452, 453, 454, 486, 487, 496, 502, 553, 556, 568, 570, 607, 619, 626, 631], "ζ = 1/4*": [20, 22, 38, 55, 57, 71, 75, 76, 84, 85, 85, 87, 89, 93, 94, 96, 97, 97, 104, 106, 109, 111, 127, 129, 144, 149, 152, 164, 168, 169, 181, 182, 191, 196, 198, 200, 214, 221, 243, 250, 271, 282, 284, 285, 295, 299, 300, 300, 307, 313, 338, 338, 341, 347, 354, 357, 359, 373, 377, 385, 387, 389, 402, 402, 428, 428, 430, 430, 437, 451, 452, 454, 487, 487, 497, 502, 554, 556, 568, 570, 608, 617, 627, 631], "ζ = 1/2": [40, 40, 41, 41, 73, 73, 74, 74, 85, 85, 86, 86, 91, 91, 94, 94, 95, 95, 96, 96, 107, 107, 134, 134, 143, 143, 159, 159, 171, 171, 180, 180, 194, 194, 200, 200, 217, 217, 250, 250, 277, 277, 288, 288, 291, 291, 301, 301, 311, 311, 340, 340, 340, 340, 358, 358, 360, 360, 386, 386, 386, 386, 403, 403, 428, 428, 430, 430, 444, 444, 452, 452, 487, 487, 499, 499, 555, 555, 569, 569, 613, 613, 629, 629]}}, "density_of_states": {"bin_width_cm-1": 40, "percent_of_modes": [0, 3, 14, 12, 11, 7, 1, 7, 9, 8, 9, 6, 2, 4, 4, 1]}, "mean_frequency_cm-1": 286, "mean_frequency_by_element_cm-1": {"Sr": 146, "Tm": 144, "O": 392}, "debye_temperature_of_the_mean_frequency_K": 549, "widest_gap_cm-1": 27, "branch_groups": [{"branches": 40, "range_cm-1": [0, 251], "kinetic_energy_percent": {"Tm": 57, "Sr": 30, "O": 13}}, {"branches": 36, "range_cm-1": [269, 503], "kinetic_energy_percent": {"O": 97}}, {"branches": 8, "range_cm-1": [530, 631], "kinetic_energy_percent": {"O": 97}}], "zero_point_energy_meV_per_atom": 53.2, "vibrational_free_energy_meV_per_atom": {"50 K": 53, "100 K": 51, "200 K": 39, "298 K": 19, "600 K": -82, "1000 K": -273}, "vibrational_entropy_J_per_K_mol_atoms": {"50 K": 1.8, "100 K": 6.4, "200 K": 15.9, "298 K": 23.6, "600 K": 39.3, "1000 K": 51.7}, "isochoric_heat_capacity_J_per_K_mol_atoms": {"50 K": 4.0, "100 K": 9.9, "200 K": 17.4, "298 K": 20.8, "600 K": 23.7, "1000 K": 24.5}, "isochoric_specific_heat_at_298_K_J_per_g_K": 0.297, "mean_on_site_force_constant_N_per_m": {"Sr": 125, "Tm": 259, "O": 156}, "rms_displacement_along_one_axis_at_298_K_Å": {"Sr": 0.076, "Tm": 0.061, "O": 0.076}, "rms_displacement_along_one_axis_at_0_K_Å": {"Sr": 0.039, "Tm": 0.029, "O": 0.055}, "rms_displacement_by_axis_at_298_K_Å": {"Sr": {"a": 0.076, "b": 0.073, "c": 0.078}, "Tm": {"a": 0.065, "b": 0.057, "c": 0.062}, "O": {"a": 0.081, "b": 0.071, "c": 0.077}}}, "structure": {"cell": {"a": 9.966, "b": 3.344, "c": 11.744}, "sites": [["Sr", "4c", 0.2467, 0.25, 0.1504], ["Tm", "4c", 0.0745, 0.25, 0.388], ["Tm", "4c", 0.0781, 0.25, 0.8907], ["O", "4c", 0.0747, 0.25, 0.5764], ["O", "4c", 0.2898, 0.25, 0.8296], ["O", "4c", 0.3773, 0.25, 0.5201], ["O", "4c", 0.4827, 0.25, 0.2834]], "relaxed_in": "r²SCAN", "starting_structure": "a measured one from the Crystallography Open Database"}, "ground_state": {"method": "r²SCAN", "program": "our DFT code", "energy_above_hull_meV_per_atom": 0, "magnetic_order_without_4f_moments": "none"}, "notes_on_the_results": {"notes": ["The zone's boundary is listed only where a wave doubles the cell. The softest mode there has 70% of its kinetic energy on Tm, 18% on Sr and 12% on O, and moves the atoms mostly along a."]}, "run_times": {"this_property": ["Our DFT code, r²SCAN single point (28 atoms, 32 k-points): 35 s on 4 vCPUs (AMD EPYC).", "Our DFT code, r²SCAN single point, 114 runs: from 8 s (28 atoms, 32 k-points) to 29 s (56 atoms, 16 k-points) on 16 vCPUs (AMD EPYC), summing to 41 min.", "Our DFT code, r²SCAN DFPT permittivity and Born charges with their ground state (28 atoms, 24 k-points, 160-point k-mesh for the field's response in a reduced basis): 6.7 min on 16 vCPUs (AMD EPYC).", "phonopy, phonon spectrum and thermal properties from given force constants (28 atoms): 10 s on 4 vCPUs (Intel Xeon).", "phonopy, phonon density of states from given force constants (28 atoms): 2 s on 4 vCPUs (Intel Xeon).", "phonopy, phonon dispersion from given force constants (28 atoms): 2 s on 4 vCPUs (Intel Xeon).", "Together these used 13 vCPU-hours."]}}